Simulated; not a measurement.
{"formula": "TiTa2Rh", "space_group": "P4mm", "property": "plasma frequency and Fermi velocity", "method": {"name": "r²SCAN", "program": "The DFT code and BoltzTraP2 26.3.1", "known_error": "In our tests on 28 metals, its plasma frequencies missed the measured ones by 13% in the median and were mostly too high, most of all in the magnets Fe and FeSn, at 1.7 and 2.6 times the measured."}, "notes": ["BoltzTraP2 interpolated the bands from 288 irreducible k-points. The sums over the Fermi surface are at 300 K, without spin–orbit coupling. The plasma frequency is Drude's, unscreened. All electrons are taken to have one mean free path λ, which isn't calculated. Correlations that make electrons heavier are left out."], "values": {"plasma_frequency_eV": 5.1, "rms_fermi_velocity_1e5_m_per_s": 5.48, "resistivity_times_mean_free_path_1e-16_ohm_m2": 11.0, "lowest_plasma_frequency_eV": 3.59, "highest_plasma_frequency_eV": 5.7, "resistivity_times_mean_free_path_along_best_axis_1e-16_ohm_m2": 8.88, "resistivity_times_mean_free_path_along_worst_axis_1e-16_ohm_m2": 20.6}, "structure": {"cell": {"a": 3.176, "c": 6.519}, "sites": [["Ti", "1a", 0, 0, 0], ["Ta", "1a", 0, 0, 0.4847], ["Ta", "1b", 0.5, 0.5, 0.7478], ["Rh", "1b", 0.5, 0.5, 0.2427]], "relaxed_in": "r²SCAN", "starting_structure": "a calculated one from the Alexandria database"}, "ground_state": {"method": "r²SCAN", "program": "dft", "energy_above_hull_meV_per_atom": 55, "magnetic_order": "none"}, "notes_on_the_results": {"notes": ["The plasma frequency is 5.70 eV in the ab plane and 3.59 along c, with a root mean square of 5.10. On their own k-mesh, these sums have 0.54 states per eV and atom at the Fermi level.", "The resistivity times λ is 8.88 × 10⁻¹⁶ Ω m² in the ab plane and 20.6 along c, with a harmonic mean of 11.0."]}, "run_times": {"this_property": ["r²SCAN single point with band energies, 3 runs (4 atoms, 648 k-points): from 14 s (bands at 126 k-points) to 18 s (bands at 288 k-points) on 4 vCPUs (AMD EPYC), summing to 48 s.", "BoltzTraP2, band interpolation and Boltzmann transport, 2 runs (4 atoms, 6 bands): 7 s (126 irreducible k-points) and 8 s (288 irreducible k-points) on 4 vCPUs (AMD EPYC).", "Together these used 4.2 vCPU-minutes."]}}